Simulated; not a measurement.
{"material": "amorphous Si₈₅B₁₅ oxide", "family": "silicate glasses and oxynitrides", "design": {"base": "Si", "second": "B", "second_percent": 15, "third": null, "third_percent": 0, "fourth": null, "fourth_percent": 0, "nitrogen": 0}, "nominal_atomic_percent": {"B": 5.13, "O": 65.81, "Si": 29.06}, "method": "One cell of this glass, which learned potentials quenched from the melt and DFT then relaxed. One cell's values scatter about the glass's. Springs kept the hot anions from pairing. So fast a quench leaves more disorder than a real glass has, and the composition may really crystallise or unmix. VASP then calculated the cells in r²SCAN+rVV10 at one k-point, without spin. A cell counts as relaxed if no force is over 0.15 eV/Å. A learned potential proposes how the ions follow a strain or a field, and directions in which it slides are pinned. That can leave one cell's modulus a fifth too high. The moduli are Voigt's averages, an upper bound. Neighbours are counted within 1.32 times the cation's usual distance to its three nearest anions, and their means are over the cations. The mean bond length averages each kind of bond's median. The formation energy is from the elements' crystals and molecules, whose runs had their own cutoff and k-meshes, with no correction. The electrons' responses are plain r²SCAN's. The spectrum is of independent electrons on a finer mesh, with the empty bands raised by HSE06's shift. Tauc's line is fitted where α is 30,000 to 200,000 per cm, and no gap is given where it ends well below the cells' lowest transitions. The index is at 633 nm, from ε∞ in a finite field, with that spectrum's dispersion.", "check_against_measurements": {"summary": "Against measurements on dense films and bulk glasses of oxides and oxynitrides, this method's mean error, and its root-mean-square error in a change, were: density 1% low and 5% (45 cases); Young's modulus 18% low and 21% (29 cases); index 1% high and 3% (34 cases); dielectric constant κ 3% low and 37% (76 cases); Tauc gap 13% low and 23% (31 cases, and 1 with no value). Over amorphous materials of all sorts, they were 1% high and 2% for 50 bond lengths, and 1% high and 13% for 53 coordination numbers. No formation energy or thermal conductivity was compared.", "properties": {"density": {"bar": "met", "least_change_taken_as_resolved": "12%"}, "Young's modulus": {"bar": "missed, with an error in a change of 21% (23% among films), against a bar of 11% and 64% for predicting no change", "least_change_taken_as_resolved": "26%"}, "refractive index": {"bar": "missed, with an error in a change of 4.1% among films, against a bar of 3.5% and 19% for predicting no change", "least_change_taken_as_resolved": "7%"}, "dielectric constant κ": {"bar": "missed, with an error in a change of 37% (45% among films), against a bar of 15% and 90% for predicting no change", "least_change_taken_as_resolved": "57%"}, "Tauc gap": {"bar": "missed, with an error in a change of 23%, against a bar of 9% and 39% for predicting no change", "least_change_taken_as_resolved": "26%"}, "mean bond length": {"bar": "missed, with an error in a change of 2.7% among films, against a bar of 2% and 22% for predicting no change", "least_change_taken_as_resolved": "4%"}, "mean coordination number": {"bar": "missed, with an error in a change of 13% (15% among films), against a bar of 10% and 69% for predicting no change", "least_change_taken_as_resolved": "17%"}}}, "atoms_in_the_cell": {"B": 6, "O": 67, "Si": 29}, "density_g_per_cm3": 2.095, "youngs_modulus_gpa": 58.066, "mean_coordination": 3.829, "mean_bond_length_angstrom": 1.586, "formation_energy_ev_per_atom": -2.913, "static_dielectric_constant": 3.619, "refractive_index": 1.446, "tauc_gap_ev": 8.598, "bulk_modulus_gpa": 30.045, "shear_modulus_gpa": 24.648, "electronic_dielectric_constant": 2.071, "hse06_gap_between_levels_at_gamma_ev": 7.423, "failures": [], "structure_from_the_learned_potential": {"cubic_cell_side_angstrom": 11.586, "positions_angstrom": {"B": [[10.021, 0.74, 8.039], [1.953, 5.794, 10.051], [2.939, 10.116, 4.926], [10.252, 2.392, 3.931], [6.897, 4.053, 1.383], [4.817, 2.48, 8.258]], "O": [[2.503, 2.411, 4.681], [7.4, 1.465, 3.848], [1.255, 4.747, 4.082], [4.801, 1.856, 11.38], [2.757, 4.617, 6.285], [0.294, 7.586, 5.226], [4.784, 10.776, 1.536], [2.867, 4.85, 9.682], [7.239, 8.623, 5.581], [1.736, 9.714, 4.402], [0.895, 3.617, 8.637], [2.345, 2.309, 10.417], [8.199, 7.014, 3.65], [10.853, 11.243, 7.826], [0.234, 5.903, 7.316], [8.371, 10.986, 10.858], [9.526, 1.447, 6.967], [1.874, 8.017, 7.208], [2.665, 0.28, 0.349], [4.704, 8.227, 0.958], [0.54, 3.414, 6.134], [3.212, 11.434, 5.253], [0.111, 7.751, 0.626], [6.521, 4.032, 0.053], [6.278, 3.098, 2.146], [11.161, 3.017, 3.117], [11.172, 8.742, 3.009], [5.727, 7.594, 3.831], [9.954, 1.089, 3.655], [5.61, 3.024, 9.253], [9.652, 1.085, 9.316], [10.932, 8.508, 7.51], [3.94, 6.616, 7.898], [2.026, 7.074, 9.626], [8.364, 10.602, 4.236], [5.27, 10.503, 8.011], [5.277, 4.621, 6.889], [3.227, 7.585, 3.123], [7.054, 5.994, 5.689], [2.463, 6.861, 0.843], [9.628, 3.066, 4.957], [0.43, 5.28, 1.744], [10.102, 5.318, 3.429], [3.714, 0.163, 9.609], [4.819, 1.605, 3.872], [7.065, 9.49, 0.99], [6.188, 3.742, 4.6], [9.741, 9.552, 0.964], [7.445, 1.835, 10.763], [10.998, 10.04, 5.384], [5.313, 1.557, 7.363], [4.063, 6.526, 5.355], [10.068, 3.97, 7.506], [8.368, 0.042, 1.831], [3.956, 9.204, 5.067], [6.704, 11.282, 6.077], [8.85, 10.054, 6.86], [5.341, 9.964, 10.649], [9.493, 7.022, 1.536], [2.503, 9.545, 1.558], [7.297, 0.363, 8.614], [0.921, 5.487, 10.887], [2.756, 0.395, 2.853], [7.834, 4.938, 1.905], [7.704, 3.525, 6.694], [3.483, 2.783, 8.165], [3.452, 9.082, 9.043]], "Si": [[6.162, 2.459, 3.63], [8.873, 5.996, 2.608], [2.388, 3.376, 9.212], [4.43, 10.312, 9.359], [7.049, 7.287, 4.71], [6.605, 4.466, 5.973], [3.324, 1.094, 4.202], [8.517, 0.394, 3.398], [0.929, 6.355, 0.663], [0.267, 9.025, 4.447], [4.216, 7.758, 4.363], [9.226, 2.984, 6.526], [11.532, 4.609, 3.119], [5.501, 9.606, 0.637], [2.884, 7.721, 8.431], [8.19, 0.686, 9.91], [0.4, 7.447, 6.842], [3.212, 8.066, 1.588], [6.073, 2.706, 10.778], [8.393, 10.408, 0.772], [10.511, 8.286, 1.58], [3.41, 1.178, 10.846], [3.167, 11.035, 1.62], [10.452, 9.954, 6.912], [6.147, 0.173, 7.51], [1.836, 3.772, 5.245], [7.772, 10.137, 5.668], [0.058, 4.278, 7.421], [4.001, 5.591, 6.646]]}}, "structure_relaxed_by_dft": {"cubic_cell_side_angstrom": 11.564, "positions_angstrom": {"B": [[10.011, 0.741, 8.025], [1.933, 5.782, 10.013], [2.941, 10.091, 4.92], [10.243, 2.383, 3.926], [6.888, 4.048, 1.384], [4.803, 2.483, 8.233]], "O": [[2.51, 2.414, 4.686], [7.399, 1.46, 3.862], [1.261, 4.748, 4.087], [4.793, 1.855, 11.37], [2.734, 4.622, 6.306], [0.292, 7.56, 5.206], [4.776, 10.752, 1.559], [2.854, 4.843, 9.646], [7.205, 8.605, 5.577], [1.741, 9.688, 4.391], [0.876, 3.598, 8.626], [2.338, 2.317, 10.414], [8.212, 7.015, 3.661], [10.841, 11.22, 7.814], [0.236, 5.89, 7.309], [8.35, 10.97, 10.832], [9.512, 1.441, 6.948], [1.879, 8.007, 7.177], [2.666, 0.27, 0.352], [4.699, 8.21, 0.949], [0.531, 3.403, 6.126], [3.208, 11.41, 5.26], [0.114, 7.736, 0.613], [6.5, 4.044, 0.054], [6.29, 3.068, 2.135], [11.154, 3.013, 3.113], [11.156, 8.722, 2.994], [5.722, 7.555, 3.807], [9.948, 1.076, 3.655], [5.586, 3.027, 9.237], [9.634, 1.095, 9.298], [10.912, 8.486, 7.493], [3.944, 6.62, 7.898], [1.998, 7.065, 9.591], [8.355, 10.564, 4.218], [5.261, 10.485, 7.99], [5.258, 4.602, 6.885], [3.221, 7.545, 3.112], [7.037, 5.972, 5.674], [2.465, 6.839, 0.817], [9.612, 3.065, 4.943], [0.447, 5.276, 1.744], [10.092, 5.312, 3.42], [3.709, 0.184, 9.581], [4.813, 1.588, 3.861], [7.055, 9.475, 0.995], [6.158, 3.732, 4.585], [9.724, 9.543, 0.963], [7.427, 1.84, 10.746], [10.987, 10.02, 5.372], [5.308, 1.567, 7.335], [4.058, 6.507, 5.353], [10.033, 3.966, 7.487], [8.348, 0.056, 1.825], [3.965, 9.181, 5.044], [6.697, 11.267, 6.056], [8.837, 10.03, 6.843], [5.324, 9.973, 10.637], [9.473, 7.011, 1.523], [2.496, 9.515, 1.561], [7.281, 0.37, 8.594], [0.901, 5.467, 10.852], [2.741, 0.388, 2.862], [7.811, 4.938, 1.923], [7.676, 3.5, 6.675], [3.463, 2.77, 8.143], [3.432, 9.08, 9.042]], "Si": [[6.155, 2.443, 3.62], [8.858, 5.992, 2.606], [2.372, 3.363, 9.193], [4.418, 10.308, 9.339], [7.04, 7.27, 4.702], [6.58, 4.446, 5.961], [3.318, 1.09, 4.208], [8.508, 0.387, 3.395], [0.928, 6.339, 0.647], [0.274, 9.004, 4.431], [4.215, 7.729, 4.349], [9.2, 2.972, 6.507], [11.523, 4.605, 3.115], [5.492, 9.594, 0.641], [2.876, 7.722, 8.415], [8.174, 0.695, 9.889], [0.401, 7.429, 6.824], [3.209, 8.037, 1.579], [6.057, 2.713, 10.761], [8.377, 10.397, 0.768], [10.493, 8.274, 1.567], [3.402, 1.18, 10.831], [3.155, 11.008, 1.63], [10.439, 9.936, 6.899], [6.135, 0.181, 7.485], [1.836, 3.77, 5.252], [7.755, 10.113, 5.653], [0.045, 4.269, 7.414], [3.99, 5.585, 6.652]]}}, "run_times": ["melt and quench on the learned potential PET-MAD-S 1.6, 2 runs (102 atoms): 2,970 to 3,012 s each on 4 vCPUs (Intel Xeon).", "r²SCAN+rVV10 relaxation in VASP, 6 runs (97 to 102 atoms): 236 to 452 s each on 16 vCPUs (AMD EPYC, Intel Xeon).", "r²SCAN response to a field in VASP, 4 runs (97 to 102 atoms): 976 to 2,209 s each on 16 vCPUs (AMD EPYC).", "r²SCAN response to a field in VASP (again, by damped steps, as the Born charges had missed their sum rule), 4 runs (97 to 102 atoms): 1,609 to 3,538 s each on 16 vCPUs (AMD EPYC, Intel Xeon).", "r²SCAN+rVV10 force constants in VASP, 4 runs (97 to 102 atoms): 440 to 797 s each on 16 vCPUs (AMD EPYC, Intel Xeon).", "r²SCAN+rVV10 elastic constants in VASP, 6 runs (97 to 102 atoms): 804 to 1,221 s each on 16 vCPUs (AMD EPYC, Intel Xeon).", "HSE06 levels in VASP, 4 runs (97 to 102 atoms): 103 to 170 s each on 16 vCPUs (AMD EPYC, Intel Xeon).", "r²SCAN optical spectrum in VASP, 4 runs (97 to 102 atoms): 364 to 620 s each on 16 vCPUs (AMD EPYC).", "melt and quench on the learned potential PET-MAD-S 1.6 (with VASP's single points, to correct its pressure), 4 runs (97 to 102 atoms): 2,689 to 2,757 s each on 4 vCPUs (Intel Xeon)."]}